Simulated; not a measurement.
{"formula": "RbSb(AsO4)2", "space_group": "P-3", "property": "spin–orbit splittings at the band edges", "method": {"name": "r²SCAN with spin–orbit coupling", "program": "dft", "known_error": "In our tests on 11 semiconductors with no atom heavier than tellurium, r²SCAN's split-off energies were typically 5% under the measured ones (in Carrier and Wei, arXiv:cond-mat/0403409), while its gaps are usually too narrow, and its spin splittings have had only one test against measurement (Sakano et al., arXiv:1205.3005)."}, "notes": ["The bands, and so the gap, were made self-consistent with spin–orbit coupling, with no atom moved.", "The crystal has an inversion, which with time reversal keeps every level twofold, so no band's spins are split.", "The remaining notes are on the crystal's structure and ground state.", "The gap in r²SCAN is typically 20 to 30% too narrow, by our tests."], "values": {"r²SCAN_gap_without_the_coupling_eV": 3.29, "r²SCAN_gap_with_the_coupling_eV": 3.28, "valence_top_at": "A", "conduction_bottom_at": "Γ", "valence_spin_splitting_meV": 0, "valence_spin_splitting_coefficient_α_eV_Å": 0, "conduction_spin_splitting_meV": 0, "conduction_spin_splitting_coefficient_α_eV_Å": 0}, "structure": {"cell": {"a": 4.961, "c": 9.05}, "sites": [["Rb", "1a", 0, 0, 0], ["Sb", "1b", 0, 0, 0.5], ["As", "2d", "1/3", "2/3", 0.3007], ["O", "2d", "1/3", "2/3", 0.121], ["O", "6g", 0.0274, 0.3317, 0.3702]], "relaxed_in": "r²SCAN", "starting_structure": "a calculated one, made by putting other elements into a structure from the Materials Project or the Crystallography Open Database and relaxing it with the learned potential PET-OMat"}, "ground_state": {"method": "r²SCAN", "program": "dft", "energy_above_hull_meV_per_atom": 0, "magnetic_order": "none"}, "notes_on_the_results": {"notes": ["Without the coupling, neither edge is a threefold level that lies clear of the other bands, so no split-off energy is given."]}, "run_times": {"this_property": ["r²SCAN+SOC single point with band energies (12 atoms, 75 k-points, with a search for the band edges over many further k-points): 7 s on 16 vCPUs (AMD EPYC)."]}}